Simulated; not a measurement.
{"formula": "K2AuH3", "space_group": "C2/c", "property": "electric field gradients and quadrupole couplings", "method": {"name": "r²SCAN", "program": "dft", "known_error": "These runs use's own PAW data, which differ from the ground state's."}, "notes": ["The gradients are for atoms at rest. Vzz is the tensor's principal value of largest size. A coupling is the size of eQVzz/h, for the isotope's tabulated quadrupole moment Q (Stone, IAEA, INDC(NDS)-0833, 2021). A site's number counts its element's sites in the structure's order.", "Spin–orbit coupling is left out, which can move the gradients at and beside Au. In our tests it moved some heavy elements' by next to nothing, and Bi's in Bi₂Se₃ by over half.", "Our tests had no ²H.", "The remaining notes are on the crystal's structure and ground state.", "The gap in r²SCAN is typically 20 to 30% too narrow, by our tests."], "structure": {"cell": {"a": 10.825, "b": 6.853, "c": 7.443, "beta": 119.96}, "sites": [["K", "8f", 0.1636, 0.1706, 0.1851], ["Au", "4e", 0, 0.5586, 0.25], ["H", "4e", 0, 0.8403, 0.25], ["H", "8f", 0.166, 0.4922, 0.9356]], "relaxed_in": "r²SCAN", "starting_structure": "a calculated one from the Alexandria database"}, "values": {"sites": {"K": {"Vzz_1e21_V_per_m2": 2.18, "asymmetry": 0.18, "isotope": "39K", "quadrupole_coupling_size_MHz": 3.17, "highest_NQR_line_MHz": 1.59}, "Au": {"Vzz_1e21_V_per_m2": 78.3, "asymmetry": 0.56, "Vzz_axis": "at 90° to the line to its nearest atom, an H", "isotope": "197Au", "quadrupole_coupling_size_MHz": 1036, "highest_NQR_line_MHz": 544}, "H1": {"Vzz_1e21_V_per_m2": 0.29, "asymmetry": 0.4, "isotope": "2H", "quadrupole_coupling_size_MHz": 0.02, "highest_NQR_line_MHz": 0.017}, "H2": {"Vzz_1e21_V_per_m2": 1.07, "asymmetry": 0.12, "isotope": "2H", "quadrupole_coupling_size_MHz": 0.074, "highest_NQR_line_MHz": 0.057}}}, "ground_state": {"method": "r²SCAN", "program": "dft", "energy_above_hull_meV_per_atom": 36, "magnetic_order": "none"}, "notes_on_the_results": {"notes": ["By Löwdin's projections in the DFT code, Au's d orbitals hold 9.73 electrons, and dxy + dx²−y² − (dxz + dyz)/2 − dz² is −0.10, with z along the axis of Vzz. These counts move charge from anions to cations, so they compare only between sites with like neighbours, and to about 0.03 electron. A positive imbalance makes Vzz more positive, but uneven p orbitals, which aren't counted, often outweigh it.", "The gradient at Au is less sure than the known error says. Those of linear gold(I) were 11 to 38% too small, and those of square-planar gold(III) up to 1.9 mm/s off, most of all where the measured one is near zero."]}, "run_times": {"this_property": ["r²SCAN single point with electric field gradients (12 atoms, 160 k-points): 11 s on 4 vCPUs (Intel Xeon).", "r²SCAN single point (12 atoms, 160 k-points): 33 s on 4 vCPUs (Intel Xeon).", "Together these used 2.9 vCPU-minutes."]}}